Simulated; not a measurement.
{"formula": "Mg3(OH)2F4", "space_group": "Pnnm", "property": "electric field gradients and quadrupole couplings", "method": {"name": "r²SCAN", "program": "dft", "known_error": "In our tests on 74 crystals, 83 quadrupole couplings of various elements lay typically 10% from the measured ones, and within 25% four times in five, though small ones can be far off."}, "notes": ["The gradients are for atoms at rest. Vzz is the tensor's principal value of largest size. A coupling is the size of eQVzz/h, for the isotope's tabulated quadrupole moment Q (Stone, IAEA, INDC(NDS)-0833, 2021). A site's number counts its element's sites in the structure's order.", "Our tests had no ²H. Where water or a CH₃, NH₃ or NH₄ group turns, a measured coupling is an average, and can be far smaller.", "The remaining notes are on the crystal's structure and ground state.", "The gap in r²SCAN is typically 20 to 30% too narrow, by our tests."], "structure": {"cell": {"a": 4.59, "b": 5.222, "c": 8.684}, "sites": [["Mg", "2a", 0, 0, 0], ["Mg", "4f", 0, 0.5, 0.181], ["O", "4g", 0.2158, 0.3326, 0], ["H", "4g", 0.4238, 0.3116, 0], ["F", "8h", 0.2426, 0.8312, 0.1653]], "relaxed_in": "r²SCAN", "starting_structure": "a guess, made by putting other elements into another crystal's structure, and relaxing or resizing it with learned potentials"}, "values": {"sites": {"Mg1": {"Vzz_1e21_V_per_m2": -2.25, "asymmetry": 0.19, "Vzz_axis": "towards a neighbouring O", "isotope": "25Mg", "quadrupole_coupling_size_MHz": 10.8, "highest_NQR_line_MHz": 3.22}, "Mg2": {"Vzz_1e21_V_per_m2": 1.37, "asymmetry": 0.13, "Vzz_axis": "towards a neighbouring F", "isotope": "25Mg", "quadrupole_coupling_size_MHz": 6.58, "highest_NQR_line_MHz": 1.97}, "O": {"Vzz_1e21_V_per_m2": 12.3, "asymmetry": 0.01, "isotope": "17O", "quadrupole_coupling_size_MHz": 7.63, "highest_NQR_line_MHz": 2.29}, "H": {"Vzz_1e21_V_per_m2": 4.39, "asymmetry": 0.02, "isotope": "2H", "quadrupole_coupling_size_MHz": 0.304, "highest_NQR_line_MHz": 0.229}, "F": {"Vzz_1e21_V_per_m2": -3.75, "asymmetry": 0.57}}}, "ground_state": {"method": "r²SCAN", "program": "dft", "energy_above_hull_meV_per_atom": 0, "magnetic_order": "none"}, "run_times": {"this_property": ["r²SCAN single point with electric field gradients (22 atoms, 180 k-points): 19 s on 4 vCPUs (Intel Xeon)."]}}